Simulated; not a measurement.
{"formula": "KGaMo2O8", "space_group": "C2/c", "property": "relaxed structure and formation energy", "method": {"name": "r²SCAN", "program": "dft", "known_error": "On oxides and halides in our tests, it missed measured formation enthalpies by 0.07 eV per atom and volumes by 1% on average. Its competing phases and elements may have used any of our builds. Put on one zero, their energies agreed within 0.13 meV per atom in nine of ten, but about one magnetic run in fifty ended in another state."}, "notes": ["A learned potential took the relaxation's first steps, and DFT finished it. No distortion of lower symmetry was looked for, except any that an order of spins or orbitals brings, so the crystal may be unstable against one.", "The hull is built from a list of measured and predicted phases of these elements, in the same method. Most of those were relaxed by a learned potential and then loosely by DFT, which in a few left the potential's cell as it was.", "In our tests the cohesive energies of 22 transition metals missed by 0.4 eV per atom on average, and a compound carries its elements' errors in proportion.", "A label such as O1 counts that element's sites, in the structure's order.", "The formation energy is relative to bcc K, α-Ga, bcc Mo and O₂ molecules.", "Our list of phases has no other structure of this formula, so none was compared.", "In a wide-gap oxide of Ti, V, Nb, Ta, Mo or W, the gap in r²SCAN is typically 0 to 15% below the measured edge of absorption, by our tests."], "structure": {"cell": {"a": 17.603, "b": 5.669, "c": 8.969, "beta": 119.07}, "sites": [["K", "4e", 0, 0.6775, 0.25], ["Ga", "4c", 0.25, 0.25, 0], ["Mo", "8f", 0.1509, 0.2249, 0.2684], ["O", "8f", 0.0475, 0.2822, 0.1074], ["O", "8f", 0.1479, 0.0588, 0.8556], ["O", "8f", 0.1793, 0.4561, 0.4234], ["O", "8f", 0.2235, 0.2197, 0.1857]], "relaxed_in": "r²SCAN", "before_relaxation": {"source": "a guess, made by putting other elements into another crystal's structure, and relaxing or resizing it with learned potentials", "space_group": "C2/c", "cell": {"a": 17.675, "b": 5.644, "c": 9.022, "beta": 119.43}, "sites": [["K", "4e", 0, 0.6819, 0.25], ["Ga", "4c", 0.25, 0.25, 0], ["Mo", "8f", 0.1502, 0.2271, 0.2653], ["O", "8f", 0.0462, 0.2813, 0.1045], ["O", "8f", 0.1484, 0.057, 0.8538], ["O", "8f", 0.178, 0.4589, 0.4196], ["O", "8f", 0.2224, 0.2208, 0.1834]]}}, "values": {"formation_energy_eV_per_atom": -2.171, "energy_above_hull_meV_per_atom": 0, "cohesive_energy_eV_per_atom": 5.31, "band_gap_eV": 4.3, "gap_is_direct": false, "least_direct_gap_eV": 4.38, "density_g_per_cm3": 3.64, "volume_Å3_per_atom": 16.3, "magnetic_order": "none", "dimensions_of_bonding": 3, "is_polar": false, "nearest_neighbours_Å": {"Mo–O": 1.72, "Ga–O": 1.94, "K–O": 2.74}, "neighbours": {"K": "8 O (2 at 2.74, 4 at 2.90 and 2 at 3.03 Å)", "Ga": "6 O (2 at 1.94, 2 at 1.95 and 2 at 1.99 Å) [GaO₆ octahedron]", "Mo": "4 O (1 at 1.72, 1 at 1.76 and 2 at 1.80 Å) [MoO₄ tetrahedron]", "O1": "1 Mo at 1.72 Å and 2 K at 2.90 Å", "O2 and O3": "1 Mo at 1.80 Å, 1 Ga at 1.95 to 1.99 Å (Mo–O–Ga 125 to 140°) and 1 K at 2.74 to 3.03 Å", "O4": "1 Mo at 1.76 Å and 1 Ga at 1.94 Å (Mo–O–Ga 152°)"}, "shortest_distances_of_other_pairs_Å": {"Ga–Mo": 3.33, "K–Mo": 3.64, "K–Ga": 3.87, "Mo–Mo": 3.93}, "lowest_mixture_of_other_formulas": [{"formula": "K2Mo4O13", "space_group": "Pbca", "share_of_atoms": 0.792, "formation_energy_eV_per_atom": -2.191, "structure_is_from": "the Materials Project"}, {"formula": "Ga2O3", "space_group": "C2/m", "share_of_atoms": 0.208, "formation_energy_eV_per_atom": -2.087, "structure_is_from": "the Materials Project"}], "energy_above_that_mixture_meV_per_atom": -1}, "notes_on_the_results": {"notes": ["Through its 6 O, Ga shares corners with 6 Mo. Through its 4 O, Mo shares corners with 3 Ga. That count leaves out K.", "The relaxed crystal is itself among the listed phases, one built by analogy with a form of KCrMo₂O₈.", "No moments survive from a start with parallel spins.", "The band gap is indirect, from the zone-boundary point k = (1, 0, 0) to a point near k = (1, 0.38, 0). The least direct gap lies at a point near k = (0.27, 0.37, 0.07). Here k is in the reciprocal axes of the conventional cell."]}, "run_times": {"relaxation_and_ground_state": ["The learned potential PET-MAD, first guess at the structure, which DFT may not use (24 atoms): 9 s on 4 vCPUs (Intel Xeon).", "r²SCAN single point (24 atoms, 24 k-points, spin-polarised): 32 s on 4 vCPUs (Intel Xeon).", "r²SCAN single point (24 atoms, 120 k-points): 6 s on 16 vCPUs (AMD EPYC).", "r²SCAN relaxation (24 atoms, 24 k-points, 5 steps): 13 s on 16 vCPUs (Intel Xeon).", "r²SCAN single point with band energies, 3 runs (24 atoms, 24 k-points): from 6 s (bands at 25 k-points) to 19 s (bands at 48 k-points) on 16 vCPUs (Intel Xeon), summing to 39 s.", "Together these used 18 vCPU-minutes."]}}